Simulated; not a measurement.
{"formula": "Au3Sn3Sb", "space_group": "P2_1/m", "property": "Bader charges", "method": {"name": "r²SCAN, with Bader's analysis of the density", "program": "our DFT code", "known_error": "In our tests on over 100 crystals, our DFT code's and VASP's mean charges of an element differed by 0.01 e in the median, and by about 0.3 e at most, in perchlorates, where our DFT code's match a calculation with all the electrons."}, "notes": ["Sites are numbered by element in the order of the structure's list, and are given only where an element's atoms differ by 0.05 e or more.", "A Bader charge is not an oxidation state: in a salt it's usually smaller, and in an alloy it also counts how the atoms share the space.", "Our own script averages the atoms' charges, and gives any maximum of the density on a bond between two like atoms of a non-metal or metalloid to those atoms.", "Electrons between the atoms, as in an electride, count as an atom's unless the density has a maximum there.", "The values leave out spin–orbit coupling."], "values": {"mean_charges_e": {"Au": -0.75, "Sn": 0.68, "Sb": 0.2}, "charges_of_unlike_sites_e": {"Au1": -0.69, "Au2": -0.73, "Au3": -0.83, "Sn1": 0.74, "Sn2": 0.63, "Sn3": 0.68}, "mean_basin_volumes_Å3": {"Au": 25.7, "Sn": 23.1, "Sb": 31.2}}, "structure": {"cell": {"a": 7.707, "b": 5.309, "c": 8.86, "beta": 101.65}, "sites": [["Au", "2e", 0.0584, 0.25, 0.1878], ["Au", "2e", 0.5995, 0.25, 0.6007], ["Au", "2e", 0.684, 0.25, 0.1362], ["Sn", "2e", 0.4115, 0.25, 0.3032], ["Sn", "2e", 0.4228, 0.25, 0.8617], ["Sn", "2e", 0.8601, 0.25, 0.8817], ["Sb", "2e", 0.9045, 0.25, 0.4502]], "relaxed_in": "r²SCAN", "starting_structure": "a calculated one from the Alexandria database"}, "ground_state": {"method": "r²SCAN", "program": "our DFT code", "energy_above_hull_meV_per_atom": 100, "magnetic_order": "none"}, "run_times": {"this_property": ["Our DFT code, r²SCAN single point with Bader charges (14 atoms, 252 k-points): 40 s on 16 vCPUs (Intel Xeon)."]}}